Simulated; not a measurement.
{"formula": "C11H9N3O2", "space_group": "P2_1", "property": "electric field gradients and quadrupole couplings", "method": {"name": "r²SCAN+rVV10", "program": "dft", "known_error": "In our tests on 74 crystals, 83 quadrupole couplings of various elements lay typically 10% from the measured ones, and within 25% four times in five, though small ones can be far off."}, "notes": ["The gradients are for atoms at rest. Vzz is the tensor's principal value of largest size. A coupling is the size of eQVzz/h, for the isotope's tabulated quadrupole moment Q (Stone, IAEA, INDC(NDS)-0833, 2021). A site's number counts its element's sites in the structure's order.", "Our tests had no ²H, and no ¹⁴N in a molecule. Where water or a CH₃, NH₃ or NH₄ group turns, a measured coupling is an average, and can be far smaller."], "caution": "The crystal's structure or ground state is in some doubt; see the notes after the results.", "values": {"sites": {"C1": {"Vzz_1e21_V_per_m2": 4.11, "asymmetry": 0.33}, "C2": {"Vzz_1e21_V_per_m2": 3.32, "asymmetry": 0.11}, "C3": {"Vzz_1e21_V_per_m2": -1.86, "asymmetry": 0.65}, "C4": {"Vzz_1e21_V_per_m2": 2.11, "asymmetry": 0.35}, "C5": {"Vzz_1e21_V_per_m2": 2.7, "asymmetry": 0.15}, "C6": {"Vzz_1e21_V_per_m2": 3.15, "asymmetry": 0.53}, "C7": {"Vzz_1e21_V_per_m2": 2.56, "asymmetry": 0.74}, "C8": {"Vzz_1e21_V_per_m2": 3.29, "asymmetry": 0.12}, "C9": {"Vzz_1e21_V_per_m2": 3.24, "asymmetry": 0.17}, "C10": {"Vzz_1e21_V_per_m2": 2.72, "asymmetry": 0.48}, "C11": {"Vzz_1e21_V_per_m2": 2.93, "asymmetry": 0.16}, "H1": {"Vzz_1e21_V_per_m2": 2.87, "asymmetry": 0.04, "isotope": "2H", "quadrupole_coupling_size_MHz": 0.199, "highest_NQR_line_MHz": 0.151}, "H2": {"Vzz_1e21_V_per_m2": 3.52, "asymmetry": 0.14, "isotope": "2H", "quadrupole_coupling_size_MHz": 0.243, "highest_NQR_line_MHz": 0.19}, "H3": {"Vzz_1e21_V_per_m2": 2.86, "asymmetry": 0.07, "isotope": "2H", "quadrupole_coupling_size_MHz": 0.198, "highest_NQR_line_MHz": 0.152}, "H4": {"Vzz_1e21_V_per_m2": 3.01, "asymmetry": 0.15, "isotope": "2H", "quadrupole_coupling_size_MHz": 0.208, "highest_NQR_line_MHz": 0.164}, "H5": {"Vzz_1e21_V_per_m2": 3.06, "asymmetry": 0.17, "isotope": "2H", "quadrupole_coupling_size_MHz": 0.212, "highest_NQR_line_MHz": 0.168}, "H6": {"Vzz_1e21_V_per_m2": 2.79, "asymmetry": 0.06, "isotope": "2H", "quadrupole_coupling_size_MHz": 0.193, "highest_NQR_line_MHz": 0.148}, "H7": {"Vzz_1e21_V_per_m2": 2.85, "asymmetry": 0.07, "isotope": "2H", "quadrupole_coupling_size_MHz": 0.197, "highest_NQR_line_MHz": 0.151}, "H8": {"Vzz_1e21_V_per_m2": 2.88, "asymmetry": 0.05, "isotope": "2H", "quadrupole_coupling_size_MHz": 0.199, "highest_NQR_line_MHz": 0.152}, "H9": {"Vzz_1e21_V_per_m2": 2.84, "asymmetry": 0.08, "isotope": "2H", "quadrupole_coupling_size_MHz": 0.196, "highest_NQR_line_MHz": 0.151}, "O1": {"Vzz_1e21_V_per_m2": -16.5, "asymmetry": 0.02, "isotope": "17O", "quadrupole_coupling_size_MHz": 10.2, "highest_NQR_line_MHz": 3.06}, "O2": {"Vzz_1e21_V_per_m2": -13.4, "asymmetry": 0.55, "isotope": "17O", "quadrupole_coupling_size_MHz": 8.3, "highest_NQR_line_MHz": 2.37}, "N1": {"Vzz_1e21_V_per_m2": -11.6, "asymmetry": 0.01, "Vzz_axis": "at 48° to its shortest bond (to C)", "isotope": "14N", "quadrupole_coupling_size_MHz": 5.75, "highest_NQR_line_MHz": 4.33}, "N2": {"Vzz_1e21_V_per_m2": -6.82, "asymmetry": 0.77, "Vzz_axis": "at 89° to the line to its nearest atom, an H", "isotope": "14N", "quadrupole_coupling_size_MHz": 3.37, "highest_NQR_line_MHz": 3.18}, "N3": {"Vzz_1e21_V_per_m2": -7.01, "asymmetry": 0.39, "Vzz_axis": "at 81° to the line to its nearest atom, an H", "isotope": "14N", "quadrupole_coupling_size_MHz": 3.47, "highest_NQR_line_MHz": 2.93}}}, "structure": {"cell": {"a": 6.341, "b": 3.744, "c": 19.506, "beta": 93.17}, "sites": [["C", "2a", 0.005, 0, 0.2404], ["C", "2a", 0.0623, 0.9171, 0.1166], ["C", "2a", 0.0876, 0.1569, 0.3062], ["C", "2a", 0.1346, 0.0448, 0.1812], ["C", "2a", 0.1887, 0.943, 0.0612], ["C", "2a", 0.2893, 0.3316, 0.3102], ["C", "2a", 0.3096, 0.505, 0.5748], ["C", "2a", 0.3359, 0.2061, 0.1897], ["C", "2a", 0.3902, 0.0935, 0.0702], ["C", "2a", 0.4083, 0.3504, 0.2551], ["C", "2a", 0.4629, 0.2243, 0.1334], ["H", "2a", 0.093, 0.2953, 0.8885], ["H", "2a", 0.0828, 0.8151, 0.5284], ["H", "2a", 0.1331, 0.8417, 0.0113], ["H", "2a", 0.2651, 0.3819, 0.6785], ["H", "2a", 0.3088, 0.7418, 0.4826], ["H", "2a", 0.3418, 0.4468, 0.3591], ["H", "2a", 0.3816, 0.8445, 0.8595], ["H", "2a", 0.4907, 0.1074, 0.0271], ["H", "2a", 0.4391, 0.9807, 0.742], ["O", "2a", 0.1654, 0.3347, 0.7641], ["O", "2a", 0.483, 0.3583, 0.5761], ["N", "2a", 0.0128, 0.6525, 0.6365], ["N", "2a", 0.1983, 0.4969, 0.6348], ["N", "2a", 0.2123, 0.6661, 0.5202]], "relaxed_in": "r²SCAN+rVV10", "starting_structure": "a measured one from the Crystallography Open Database"}, "ground_state": {"method": "r²SCAN+rVV10", "program": "dft", "energy_above_hull_meV_per_atom": 230, "magnetic_order": "none"}, "notes_on_the_results": {"notes": ["By Löwdin's projections, N1's p orbital along the axis of Vzz holds 1.60 electrons, and the two across it 1.06 each on average; N2's p orbital along the axis of Vzz holds 1.53 electrons, and the two across it 1.19 each on average; N3's p orbital along the axis of Vzz holds 1.66 electrons, and the two across it 1.29 each on average. These counts move charge from anions to cations, so they compare only between sites with like neighbours, and to about 0.03 electron. In our tests such counts followed large changes of a gradient, but not always those of about 10%.", "The remaining notes are on the crystal's structure and ground state.", "Its volume ends 6% smaller than in the measured structure from which it began. The calculation leaves out thermal and zero-point expansion.", "In our tests on crystals of molecules, so narrow a gap in r²SCAN+rVV10 was typically 25 to 40% narrower than HSE06's, which may itself be too narrow."]}, "run_times": {"this_property": ["r²SCAN+rVV10 single point with electric field gradients (50 atoms, 80 k-points): 23 s on 16 vCPUs (AMD EPYC).", "r²SCAN+rVV10 single point (50 atoms, 80 k-points): 39 s on 16 vCPUs (AMD EPYC).", "Together these used 17 vCPU-minutes."]}}